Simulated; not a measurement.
{"series": "Core levels after a step on α-cristobalite SiO₂(101) with 4.9 single silanols per nm²: SiPh(OMe)₃ binds at O–H and loses L as HL", "what_changes": "which ligand L reacts", "about": "These values are gathered from the members' own records, and the series may have further members that aren't given here. A pair of members is compared in the methods that have both. The methods disagree on it if two put it in opposite orders, each by more than any stated margin, and it's otherwise too close to tell if one is within that margin. Signs are counted likewise. A percentage is null where the mean size is within the margin. Agreement between methods doesn't show that they're right.", "quantities": [{"quantity": "Si 2p3/2 binding energy from the clean face's vacuum level, in eV", "methods_and_checks": ["Plane-wave PAW DFT in VASP 6.6.1, as the difference of total energies with and without a core hole, corrected on a surface for the hole's periodic images. Each functional takes the same structure, which r²SCAN+rVV10 in our DFT code relaxed, mostly from a learned potential's proposal. Each element's binding energies are tied to one measured line, so the functionals' agreement on their size shows little, and it's their changes between members that test them. The runs have a frozen core, and on our test molecules r²SCAN's 2p shifts of Al, Si, P and S were on average 6 to 7% larger than all-electron PySCF's, by up to 0.6 eV, and some metals' were off by as large a share or more. A small shift whose initial- and final-state parts nearly cancel can be off by a larger one. A member with unlike atoms of an element gives the sort that its note names. Unless the quantity names an element, that atom can be of another element from one member to the next, as the one that binds comes first. Outside metals each face has its own zero, its vacuum level, so a change of binding energy between faces includes that of their potentials, and spectra wouldn't show it as it stands. Members can differ in their site and coverage, and their own records have the known errors."], "members": [{"member": "OMe", "note": "2p3/2 of Si in C8H11O2Si, bonded to 2 O and C, and to O of the surface; its sort is unchecked against measurements", "r²SCAN": 107.88, "HSE06": 107.94, "PBEsol": 107.73}, {"member": "Ph", "note": "2p3/2 of Si in C3H9O3Si, bonded to 3 O, and to O of the surface; its sort is unchecked against measurements", "r²SCAN": 108.48, "HSE06": 108.52, "PBEsol": 108.29}], "agreement": {"margin": 0.1, "all methods": {"on_each_member's_sign": {"agree": 2, "disagree": 0}, "on_each_pair's_order": {"agree": 1, "disagree": 0}}, "HSE06 against r²SCAN": {"on_each_member's_sign": {"agree": 2, "disagree": 0}, "on_each_pair's_order": {"agree": 1, "disagree": 0}, "mean_difference": 0.05, "mean_absolute_difference_as_percent_of_the_mean_size": 0.0, "mean_absolute_difference_in_changes_between_members_as_percent_of_their_mean_size": 3.3}, "PBEsol against r²SCAN": {"on_each_member's_sign": {"agree": 2, "disagree": 0}, "on_each_pair's_order": {"agree": 1, "disagree": 0}, "mean_difference": -0.17, "mean_absolute_difference_as_percent_of_the_mean_size": 0.2, "mean_absolute_difference_in_changes_between_members_as_percent_of_their_mean_size": 6.7}}}, {"quantity": "O 1s binding energy from the clean face's vacuum level, in eV", "methods_and_checks": ["Plane-wave PAW DFT in VASP 6.6.1, as the difference of total energies with and without a core hole, corrected on a surface for the hole's periodic images. Each functional takes the same structure, which r²SCAN+rVV10 in our DFT code relaxed, mostly from a learned potential's proposal. Each element's binding energies are tied to one measured line, so the functionals' agreement on their size shows little, and it's their changes between members that test them. The runs have a frozen core, and on our test molecules r²SCAN's 2p shifts of Al, Si, P and S were on average 6 to 7% larger than all-electron PySCF's, by up to 0.6 eV, and some metals' were off by as large a share or more. A small shift whose initial- and final-state parts nearly cancel can be off by a larger one. A member with unlike atoms of an element gives the sort that its note names. Unless the quantity names an element, that atom can be of another element from one member to the next, as the one that binds comes first. Outside metals each face has its own zero, its vacuum level, so a change of binding energy between faces includes that of their potentials, and spectra wouldn't show it as it stands. Members can differ in their site and coverage, and their own records have the known errors."], "members": [{"member": "OMe", "note": "1s of O in C8H11O2Si, bonded to C and Si; its sort is unchecked against measurements", "r²SCAN": 538.28, "HSE06": 538.25, "PBEsol": 538.35}, {"member": "Ph", "note": "1s of O in C3H9O3Si, bonded to C and Si; its sort is unchecked against measurements", "r²SCAN": 538.52, "HSE06": 538.49, "PBEsol": 538.6}], "agreement": {"margin": 0.1, "all methods": {"on_each_member's_sign": {"agree": 2, "disagree": 0}, "on_each_pair's_order": {"agree": 1, "disagree": 0}}, "HSE06 against r²SCAN": {"on_each_member's_sign": {"agree": 2, "disagree": 0}, "on_each_pair's_order": {"agree": 1, "disagree": 0}, "mean_difference": -0.03, "mean_absolute_difference_as_percent_of_the_mean_size": 0.0, "mean_absolute_difference_in_changes_between_members_as_percent_of_their_mean_size": 0.0}, "PBEsol against r²SCAN": {"on_each_member's_sign": {"agree": 2, "disagree": 0}, "on_each_pair's_order": {"agree": 1, "disagree": 0}, "mean_difference": 0.075, "mean_absolute_difference_as_percent_of_the_mean_size": 0.0, "mean_absolute_difference_in_changes_between_members_as_percent_of_their_mean_size": 4.2}}}, {"quantity": "C 1s binding energy from the clean face's vacuum level, in eV", "methods_and_checks": ["Plane-wave PAW DFT in VASP 6.6.1, as the difference of total energies with and without a core hole, corrected on a surface for the hole's periodic images. Each functional takes the same structure, which r²SCAN+rVV10 in our DFT code relaxed, mostly from a learned potential's proposal. Each element's binding energies are tied to one measured line, so the functionals' agreement on their size shows little, and it's their changes between members that test them. The runs have a frozen core, and on our test molecules r²SCAN's 2p shifts of Al, Si, P and S were on average 6 to 7% larger than all-electron PySCF's, by up to 0.6 eV, and some metals' were off by as large a share or more. A small shift whose initial- and final-state parts nearly cancel can be off by a larger one. A member with unlike atoms of an element gives the sort that its note names. Unless the quantity names an element, that atom can be of another element from one member to the next, as the one that binds comes first. Outside metals each face has its own zero, its vacuum level, so a change of binding energy between faces includes that of their potentials, and spectra wouldn't show it as it stands. Members can differ in their site and coverage, and their own records have the known errors."], "members": [{"member": "OMe", "note": "1s of C in C8H11O2Si, bonded to 3 H and O; its sort is unchecked against measurements", "r²SCAN": 292.2, "HSE06": 292.22, "PBEsol": 292.1}, {"member": "Ph", "note": "1s of C in C3H9O3Si, bonded to 3 H and O; its sort is unchecked against measurements", "r²SCAN": 292.42, "HSE06": 292.45, "PBEsol": 292.32}], "agreement": {"margin": 0.1, "all methods": {"on_each_member's_sign": {"agree": 2, "disagree": 0}, "on_each_pair's_order": {"agree": 1, "disagree": 0}}, "HSE06 against r²SCAN": {"on_each_member's_sign": {"agree": 2, "disagree": 0}, "on_each_pair's_order": {"agree": 1, "disagree": 0}, "mean_difference": 0.025, "mean_absolute_difference_as_percent_of_the_mean_size": 0.0, "mean_absolute_difference_in_changes_between_members_as_percent_of_their_mean_size": 4.5}, "PBEsol against r²SCAN": {"on_each_member's_sign": {"agree": 2, "disagree": 0}, "on_each_pair's_order": {"agree": 1, "disagree": 0}, "mean_difference": -0.1, "mean_absolute_difference_as_percent_of_the_mean_size": 0.0, "mean_absolute_difference_in_changes_between_members_as_percent_of_their_mean_size": 0.0}}}, {"quantity": "shift from the substrate's own line, of a surface atom that the species has changed, in eV", "methods_and_checks": ["Plane-wave PAW DFT in VASP 6.6.1, as the difference of total energies with and without a core hole, corrected on a surface for the hole's periodic images. Each functional takes the same structure, which r²SCAN+rVV10 in our DFT code relaxed, mostly from a learned potential's proposal. Each element's binding energies are tied to one measured line, so the functionals' agreement on their size shows little, and it's their changes between members that test them. The runs have a frozen core, and on our test molecules r²SCAN's 2p shifts of Al, Si, P and S were on average 6 to 7% larger than all-electron PySCF's, by up to 0.6 eV, and some metals' were off by as large a share or more. A small shift whose initial- and final-state parts nearly cancel can be off by a larger one. A member with unlike atoms of an element gives the sort that its note names. Unless the quantity names an element, that atom can be of another element from one member to the next, as the one that binds comes first. Outside metals each face has its own zero, its vacuum level, so a change of binding energy between faces includes that of their potentials, and spectra wouldn't show it as it stands. Members can differ in their site and coverage, and their own records have the known errors."], "members": [{"member": "OMe", "note": "1s of surface O bonded to Si, and to Si of the species; its sort is unchecked against measurements", "r²SCAN": 0.01, "HSE06": -0.01, "PBEsol": 0.02}, {"member": "Ph", "note": "1s of surface O bonded to Si, and to Si of the species; its sort is unchecked against measurements", "r²SCAN": 0.23, "HSE06": 0.21, "PBEsol": 0.23}], "agreement": {"margin": 0.1, "all methods": {"on_each_member's_sign": {"agree": 1, "disagree": 0, "too_close_to_tell": 1}, "on_each_pair's_order": {"agree": 1, "disagree": 0}}, "HSE06 against r²SCAN": {"on_each_member's_sign": {"agree": 1, "disagree": 0, "too_close_to_tell": 1}, "on_each_pair's_order": {"agree": 1, "disagree": 0}, "mean_difference": -0.02, "mean_absolute_difference_as_percent_of_the_mean_size": 16.7, "mean_absolute_difference_in_changes_between_members_as_percent_of_their_mean_size": 0.0}, "PBEsol against r²SCAN": {"on_each_member's_sign": {"agree": 1, "disagree": 0, "too_close_to_tell": 1}, "on_each_pair's_order": {"agree": 1, "disagree": 0}, "mean_difference": 0.005, "mean_absolute_difference_as_percent_of_the_mean_size": 4.2, "mean_absolute_difference_in_changes_between_members_as_percent_of_their_mean_size": 4.5}}}]}